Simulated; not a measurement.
{"formula": "Fr2FeSe2", "space_group": "Ibam", "property": "effective masses", "method": {"name": "r²SCAN+rVV10 without spin–orbit coupling or phonons, as the bare bands' conductivity masses, averaged over each edge's carriers at 300 K", "program": "The DFT code and BoltzTraP2 26.3.1"}, "notes": ["A carrier's mass is the harmonic mean over directions.", "The distance to the next band is the least at one k-point, among the states within 0.1 eV of the edge.", "A density-of-states mass is that of one band with both spins which would hold as many carriers.", "The moments are held in their order, which a real crystal may have lost at 300 K. Another order, even of nearly the same energy, can halve or double a heavy mass.", "Values are capped at 50 mₑ. A heavier mass is only rough, and the interpolation's noise can make it far too light.", "Coordinates of k are in the reciprocal axes of the conventional cell.", "The remaining notes are on the crystal's structure and ground state.", "Nearly all the compounds of Fr from which the hull is built are copies of like elements' compounds, so a missing competing phase is likelier than usual.", "Without a U, the gap in r²SCAN+rVV10 of a compound with moments on an open d shell can be several times too narrow.", "r²SCAN+rVV10 can choose the wrong magnetic order, or give one to a crystal that really has none.", "r²SCAN puts the magnetic metals Cr, Fe and Co too low in energy beside many of their compounds, so this crystal's energy above the hull may be too high."], "caution": "Some of these results are doubtful; see the notes after them.", "structure": {"cell": {"a": 7.6, "b": 14.587, "c": 6.495}, "sites": [["Fr", "8j", 0.1653, 0.3491, 0], ["Fe", "4a", 0, 0, 0.25], ["Se", "8j", 0.1723, 0.0922, 0]], "relaxed_in": "r²SCAN+rVV10", "starting_structure": "a guess, made by putting other elements into another crystal's structure, with its cell estimated from like compounds, by learned potentials and a fit to DFT's volumes"}, "values": {"electron_mass_mₑ": 5.3, "electron_masses_by_direction_mₑ": {"along c": 2.2, "along b": 16, "along a": 20}, "electron_density_of_states_mass_mₑ": 2.5, "effective_density_of_conduction_states_at_300_K_per_cm3": 1e+20, "conduction_bottom_at": "zone-boundary point k = (0, 1, 0)", "distance_to_the_next_conduction_band_of_its_spin_eV": 0.03, "distance_to_the_conduction_bottom_of_the_other_spin_eV": 0.15, "hole_mass_mₑ": 16, "hole_masses_by_direction_mₑ": {"along a": 7.5, "along c": 22, "along b": "over 50"}, "hole_density_of_states_mass_mₑ": 7.6, "effective_density_of_valence_states_at_300_K_per_cm3": 5.2e+20, "valence_top_at": "Γ", "distance_to_the_next_valence_band_of_its_spin_eV": 0.0, "distance_to_the_valence_top_of_the_other_spin_eV": 0.42}, "ground_state": {"method": "r²SCAN+rVV10", "program": "dft", "energy_above_hull_meV_per_atom": 30, "magnetic_order": "ferromagnetic", "kind_of_order_is_decided_in_this_method": false}, "notes_on_the_results": {"notes": ["Holes, whose edge lies at Γ: 7.50 mₑ along a, 22.5 along c and 120 along b, with a harmonic mean of 16.1. Their density-of-states mass, that of one band with both spins which would hold as many carriers as all their valleys do, is 7.56 mₑ. At the edge's own wavevector, the next band of its spin lies 0.09 eV lower. Among the states within 0.1 eV of the edge, that vertical distance falls to zero. The other spin's edge lies about 0.42 eV lower.", "HSE06 puts the conduction bottom at Γ, so the electrons' masses may differ from these.", "HSE06 puts the valence top near k = (0.49, 0.5, 0.47), so the holes' masses may differ from these.", "The gap of these bands, 1.05 eV, is well under HSE06's, 2.33, but HSE06 can overstate the gaps of such compounds, so either may be the nearer.", "The remaining notes are on the crystal's structure and ground state.", "The magnetic order is undecided, since the lowest states are too close to rank with confidence.", "The gap depends on the order: in r²SCAN+rVV10 and on the same k-points, another state, with opposed spins and no net moment, has a gap that is 0.06 eV wider."], "on_the_method": {"known_error": "We have no test on magnets or on bands as narrow as its electrons' and holes', whose masses depend strongly on the functional, and whose real carriers often hop as small polarons."}}, "run_times": {"this_property": ["r²SCAN+rVV10 single point with band energies, 7 runs (10 atoms, 120 k-points, spin-polarised): from 18 s (bands at 1 k-point) to 2.5 min (bands at 320 k-points) on 16 vCPUs, summing to 11 min.", "BoltzTraP2, band interpolation and Boltzmann transport (10 atoms, 9 bands, 520 irreducible k-points): 14 s on 4 vCPUs (AMD EPYC).", "Together these used 2.8 vCPU-hours."]}}